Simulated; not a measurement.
{"formula": "BaAg2SnS4", "space_group": "I222", "property": "an insulator's quasiparticle gap, as photoemission measures it", "method": {"name": "G₀W₀, starting from the crystal as relaxed in r²SCAN", "program": "dft", "settings": {"start": "r²SCAN"}, "as_run": ["G₀W₀ from r²SCAN, by the DFT code, on the structure that r²SCAN relaxed in the DFT code, with the screening's full dependence on frequency and without spin–orbit coupling or phonons."], "by_quantity": ["band gap, least direct gap: G₀W₀ from r²SCAN"], "in_general": "One step of many-body perturbation theory corrects a starting functional's band edges for screened exchange and correlation. Excitons, phonons and spin–orbit coupling, which usually lower absorption edges, are left out. Started from r²SCAN it averaged 0.1 eV above 24 simple solids' measured gaps, and started from HSE06 0.3, scattering by 0.2. Those tests extrapolated the basis, where this calculation takes the DFT code's correction for it, and their errors needn't hold where compact d or f levels form a band edge. The DFT code calculates the quasiparticle levels. Our own scripts extrapolate them in k-points, apply the DFT code's correction for the incomplete basis, interpolate the corrections onto the crystal's denser bands, and for heavy atoms may estimate spin–orbit coupling from its effect in r²SCAN."}, "notes": ["G₀W₀ from r²SCAN, by the DFT code, on the structure that r²SCAN relaxed in the DFT code, with the screening's full dependence on frequency and without spin–orbit coupling or phonons."], "caution": "Some of these results are doubtful; see the notes after them.", "values": {"band_gap_by_G₀W₀_from_r²SCAN_in_eV": 1.74, "least_direct_gap_by_G₀W₀_from_r²SCAN_in_eV": 2.43, "excess_of_the_least_direct_gap_over_the_band_gap_by_G₀W₀_from_r²SCAN_in_eV": 0.69}, "structure": {"cell": {"a": 6.862, "b": 7.232, "c": 8.188}, "sites": [["Ag", "4i", 0, 0, 0.3134], ["Ba", "2b", 0.5, 0, 0], ["Sn", "2d", 0, 0.5, 0], ["S", "8k", 0.2031, 0.3088, 0.1701]], "relaxed_in": "r²SCAN", "starting_structure": "a measured one from the Crystallography Open Database"}, "notes_on_the_results": {"notes": ["Band gap by G₀W₀: 1.74 eV, indirect, from the zone-boundary point k = (0, 0, 1) to Γ. The least direct gap is 2.43 eV, at the zone-boundary point k = (0, 0, 1). Here k is in the reciprocal axes of the conventional cell.", "In r²SCAN, G₀W₀'s two edge states lie 0.82 eV apart. With bare exact exchange in place of r²SCAN's exchange and correlation they would lie 7.1 eV apart, so screening takes back 5.4 eV. The quasiparticles' weights Z are 0.77 at the top and 0.80 at the bottom.", "Convergence: 64 k-points, with the screening and the empty bands cut off at 100 eV, give an unconverged 1.40 eV between the final edge states. Extrapolating the mesh, from 32 and 64 points, changes that by −0.01 eV. The DFT code's own correction for the incomplete basis, taken from two further runs on that finer mesh, one without it and one with it and with the program's own choice of bands and screening cutoff, changes those states' separation by +0.34 eV. The numerical error is about ±0.25 eV, mostly from the basis. That error's share from the basis isn't measured for this crystal, but is taken as 40% of the correction, and at least 0.25 eV.", "The compact d levels of Ag converge very slowly with the basis in GW, so where they form a band edge, the gap rests on the DFT code's correction for that basis, and may be off by a few tenths of an eV. Spin–orbit coupling changes r²SCAN's gap by under 0.02 eV."], "on_the_method": {"caveats": ["The compact d levels of Ag converge very slowly with the basis in GW, so where they form a band edge, the gap rests on the DFT code's correction for that basis, and may be off by a few tenths of an eV.", "The numerical error is about ±0.25 eV, mostly from the basis. That error's share from the basis isn't measured for this crystal, but is taken as 40% of the correction, and at least 0.25 eV."], "uncertainty_of_the_calculation": {"band gap": "0.25 eV"}}}, "run_times": {"this_calculation": ["G₀W₀@r²SCAN quasiparticle energies with their ground state (8 atoms, 32 k-points, 504 bands, 100 eV screening cutoff): 29 s on 4 vCPUs (AMD EPYC).", "G₀W₀@r²SCAN quasiparticle energies with their ground state (8 atoms, 4×4×4 k-mesh, 504 bands, 100 eV screening cutoff): 17 s on 16 vCPUs (AMD EPYC).", "G₀W₀@r²SCAN quasiparticle energies without the basis correction, with their ground state (8 atoms, 4×4×4 k-mesh, 504 bands, 100 eV screening cutoff): 28 s on 16 vCPUs (AMD EPYC).", "G₀W₀@r²SCAN quasiparticle energies with the basis correction, with their ground state (8 atoms, 4×4×4 k-mesh, 298 bands, 100 eV screening cutoff): 28 s on 16 vCPUs (AMD EPYC).", "r²SCAN single point with band energies (8 atoms, 5×5×5 k-mesh, bands at 11 k-points): 8 s on 4 vCPUs (AMD EPYC).", "r²SCAN+SOC single point with band energies (8 atoms, 72 k-points, with a search for the band edges over many further k-points): 13 s on 16 vCPUs (AMD EPYC).", "Together these used 25 vCPU-minutes."]}}